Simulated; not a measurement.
{"formula": "Ag2S2O7", "space_group": "P-1", "property": "phonon spectrum", "method": {"name": "harmonic phonons by finite displacements in r²SCAN", "program": "The DFT code for the forces and phonopy 4.13 for the interpolation, with our own scripts for the force constants and sums", "known_error": "In our tests of r²SCAN on insulators without moments, the highest optical frequency at Γ, without any longitudinal shift, was typically 1.3% from the measured one (91 crystals) and the entropy at 298 K 1.2% (62), with nine in ten within about 6 and 4%, but one soft polar mode was 30% too low."}, "notes": ["The force constants are from frozen waves at 8 distinct wavevectors, on a superlattice that is at least 13 Å across.", "The LO–TO splitting is from Born charges and ε∞ found by perturbation theory with r²SCAN.", "The optical frequencies at Γ are without the shift of the longitudinal modes.", "The sums over the modes are given whether or not the crystal survives to each temperature, and leave out anharmonicity and thermal expansion.", "An instability between the calculated wavevectors could be missed, as could a weak one to a uniform strain.", "The Debye temperature is that of a Debye spectrum with the same mean frequency, and can lie far from the usual one, which rests on the sound waves.", "Wavevectors q are in the reciprocal axes of the conventional cell.", "The remaining notes are on the crystal's structure and ground state.", "r²SCAN puts Cu's and Ag's filled d levels too high, so such a compound's gap is typically 0.8 to 1.5 eV too narrow, and can close."], "caution": "Some of these results are doubtful; see the notes after them.", "values": {"has_imaginary_modes": false, "highest_frequency_cm-1": 1319, "optical_frequencies_at_gamma_cm-1": [34, 39, 45, 47, 54, 55, 57, 62, 69, 74, 76, 85, 92, 97, 108, 124, 125, 128, 130, 131, 144, 156, 160, 173, 178, 208, 212, 319, 324, 329, 331, 338, 339, 433, 444, 490, 499, 522, 530, 531, 538, 540, 547, 566, 576, 627, 630, 701, 709, 741, 744, 1012, 1014, 1068, 1079, 1181, 1182, 1216, 1219, 1243, 1253, 1257, 1261], "highest_longitudinal_frequency_at_gamma_cm-1": 1319, "frequencies_at_zone_boundary_cm-1": {"q = (1/2, 0, 0)": [22, 25, 30, 37, 41, 44, 54, 56, 61, 63, 70, 73, 80, 85, 97, 103, 110, 113, 119, 123, 123, 127, 136, 145, 149, 157, 166, 173, 202, 208, 316, 321, 332, 333, 339, 342, 437, 442, 491, 500, 518, 528, 531, 538, 541, 563, 576, 587, 629, 631, 707, 715, 743, 783, 1014, 1026, 1067, 1077, 1179, 1187, 1217, 1221, 1239, 1257, 1265, 1281], "q = (0, 1/2, 0)": [23, 27, 28, 39, 41, 43, 51, 57, 69, 72, 73, 78, 81, 88, 89, 97, 103, 103, 108, 112, 118, 126, 135, 149, 154, 159, 168, 174, 210, 212, 323, 327, 328, 335, 337, 341, 436, 439, 495, 495, 530, 530, 535, 536, 547, 551, 576, 580, 628, 629, 705, 712, 745, 753, 1014, 1015, 1073, 1075, 1173, 1204, 1230, 1246, 1253, 1256, 1257, 1264], "q = (1/2, 0, 1/2)": [27, 39, 43, 46, 52, 56, 63, 66, 70, 71, 77, 77, 84, 87, 91, 94, 105, 107, 112, 114, 121, 127, 133, 136, 141, 144, 162, 192, 201, 215, 318, 319, 328, 336, 338, 339, 438, 442, 495, 498, 527, 530, 536, 538, 548, 548, 570, 574, 628, 631, 709, 717, 744, 748, 1014, 1018, 1071, 1077, 1180, 1184, 1211, 1223, 1239, 1255, 1270, 1305], "q = (1/2, 1/2, 0)": [27, 35, 39, 43, 45, 49, 54, 57, 57, 71, 72, 76, 86, 92, 98, 100, 106, 109, 113, 114, 124, 130, 136, 140, 146, 154, 164, 172, 202, 208, 320, 325, 328, 336, 336, 343, 437, 439, 495, 496, 529, 530, 537, 538, 545, 551, 574, 575, 630, 632, 701, 720, 742, 766, 1020, 1020, 1070, 1073, 1173, 1188, 1214, 1223, 1260, 1265, 1267, 1272], "q = (0, 0, 1/2)": [30, 34, 36, 41, 52, 56, 60, 65, 67, 72, 76, 76, 84, 86, 92, 95, 105, 107, 110, 116, 118, 124, 125, 137, 147, 148, 171, 179, 205, 219, 322, 324, 332, 333, 334, 341, 436, 440, 495, 499, 529, 532, 533, 539, 542, 544, 570, 574, 629, 630, 702, 711, 743, 754, 1016, 1016, 1072, 1077, 1176, 1192, 1214, 1217, 1248, 1250, 1264, 1314], "q = (1/2, 1/2, 1/2)": [38, 41, 43, 50, 52, 56, 62, 69, 70, 72, 72, 83, 83, 86, 95, 95, 99, 105, 110, 112, 116, 118, 129, 129, 146, 150, 170, 175, 210, 213, 321, 324, 331, 332, 338, 339, 435, 442, 496, 496, 523, 530, 532, 537, 539, 561, 573, 573, 629, 631, 700, 721, 743, 751, 1017, 1018, 1071, 1075, 1172, 1189, 1214, 1217, 1238, 1264, 1264, 1311], "q = (0, 1/2, 1/2)": [38, 40, 49, 53, 58, 60, 65, 66, 67, 68, 75, 77, 78, 87, 88, 95, 97, 104, 109, 115, 118, 124, 128, 133, 143, 158, 158, 168, 209, 216, 323, 328, 331, 333, 338, 342, 436, 437, 495, 495, 518, 532, 534, 536, 542, 560, 570, 576, 628, 631, 703, 712, 735, 762, 1017, 1018, 1070, 1075, 1172, 1186, 1216, 1218, 1246, 1262, 1273, 1301]}, "dispersion_cm-1": {"(ζ, 0, 0)": {"ζ = 0": [0, 0, 0, 34, 39, 45, 47, 55, 57, 57, 62, 69, 76, 84, 89, 92, 102, 110, 124, 125, 128, 130, 139, 144, 156, 160, 173, 178, 208, 212, 319, 325, 329, 331, 339, 339, 433, 445, 490, 500, 530, 531, 538, 539, 547, 564, 576, 584, 627, 630, 709, 710, 744, 783, 1012, 1022, 1069, 1079, 1181, 1189, 1216, 1226, 1243, 1257, 1257, 1275], "ζ = 1/4*": [10, 19, 31, 38, 43, 46, 50, 51, 56, 62, 66, 69, 79, 84, 93, 100, 106, 110, 116, 123, 129, 131, 140, 140, 152, 161, 169, 176, 205, 210, 320, 320, 330, 333, 339, 340, 435, 443, 491, 500, 526, 530, 536, 539, 539, 564, 576, 585, 629, 630, 708, 713, 744, 783, 1013, 1024, 1068, 1078, 1180, 1188, 1217, 1224, 1240, 1257, 1262, 1278], "ζ = 1/2": [22, 25, 30, 37, 41, 44, 54, 56, 61, 63, 70, 73, 80, 85, 97, 103, 110, 113, 119, 123, 123, 127, 136, 145, 149, 157, 166, 173, 202, 208, 316, 321, 332, 333, 339, 342, 437, 442, 491, 500, 518, 528, 531, 538, 541, 563, 576, 587, 629, 631, 707, 715, 743, 783, 1014, 1026, 1067, 1077, 1179, 1187, 1217, 1221, 1239, 1257, 1265, 1281]}, "(0, ζ, 0)": {"ζ = 0": [0, 0, 0, 34, 39, 45, 47, 54, 55, 60, 62, 69, 74, 76, 89, 92, 100, 112, 124, 128, 128, 130, 139, 144, 160, 168, 173, 178, 208, 212, 319, 324, 329, 331, 338, 339, 433, 444, 490, 500, 529, 530, 538, 540, 544, 547, 576, 581, 627, 630, 706, 709, 744, 757, 1012, 1015, 1069, 1079, 1181, 1204, 1216, 1243, 1252, 1257, 1261, 1266], "ζ = 1/4*": [16, 18, 28, 38, 43, 47, 50, 52, 59, 61, 68, 73, 77, 81, 88, 95, 100, 110, 119, 121, 123, 129, 134, 148, 157, 163, 171, 176, 208, 213, 321, 325, 331, 332, 337, 340, 434, 442, 491, 498, 530, 530, 536, 538, 546, 549, 576, 581, 627, 630, 705, 711, 744, 755, 1013, 1015, 1071, 1078, 1177, 1204, 1223, 1245, 1253, 1255, 1260, 1265], "ζ = 1/2": [23, 27, 28, 39, 41, 43, 51, 57, 69, 72, 73, 78, 81, 88, 89, 97, 103, 103, 108, 112, 118, 126, 135, 149, 154, 159, 168, 174, 210, 212, 323, 327, 328, 335, 337, 341, 436, 439, 495, 495, 530, 530, 535, 536, 547, 551, 576, 580, 628, 629, 705, 712, 745, 753, 1014, 1015, 1073, 1075, 1173, 1204, 1230, 1246, 1253, 1256, 1257, 1264]}, "(0, 0, ζ)": {"ζ = 0": [0, 0, 0, 34, 39, 45, 47, 55, 57, 61, 62, 69, 75, 76, 87, 92, 107, 115, 124, 126, 128, 130, 138, 144, 160, 162, 175, 178, 208, 212, 319, 325, 329, 331, 338, 339, 433, 444, 490, 503, 530, 531, 533, 538, 541, 547, 568, 576, 628, 630, 702, 709, 744, 753, 1012, 1016, 1073, 1079, 1181, 1189, 1216, 1221, 1243, 1254, 1257, 1314], "ζ = 1/4*": [18, 21, 41, 43, 46, 49, 50, 55, 62, 66, 68, 69, 76, 83, 87, 93, 106, 113, 118, 120, 127, 129, 132, 143, 151, 157, 169, 180, 206, 216, 320, 325, 330, 333, 336, 340, 434, 442, 492, 502, 528, 531, 534, 539, 541, 546, 569, 575, 629, 630, 702, 710, 744, 754, 1014, 1016, 1073, 1078, 1178, 1191, 1215, 1219, 1244, 1253, 1261, 1314], "ζ = 1/2": [30, 34, 36, 41, 52, 56, 60, 65, 67, 72, 76, 76, 84, 86, 92, 95, 105, 107, 110, 116, 118, 124, 125, 137, 147, 148, 171, 179, 205, 219, 322, 324, 332, 333, 334, 341, 436, 440, 495, 499, 529, 532, 533, 539, 542, 544, 570, 574, 629, 630, 702, 711, 743, 754, 1016, 1016, 1072, 1077, 1176, 1192, 1214, 1217, 1248, 1250, 1264, 1314]}}, "density_of_states": {"bin_width_cm-1": 100, "percent_of_modes": [24, 18, 3, 9, 6, 12, 3, 6, 0, 0, 6, 3, 9, 1]}, "mean_frequency_cm-1": 447, "mean_frequency_by_element_cm-1": {"Ag": 71, "S": 652, "O": 495}, "debye_temperature_of_the_mean_frequency_K": 857, "widest_gap_cm-1": 205, "branch_groups": [{"branches": 28, "range_cm-1": [0, 192], "kinetic_energy_percent": {"O": 46, "Ag": 43, "S": 11}}, {"branches": 2, "range_cm-1": [200, 219], "kinetic_energy_percent": {"O": 87, "S": 10}}, {"branches": 6, "range_cm-1": [316, 343], "kinetic_energy_percent": {"O": 89, "S": 11}}, {"branches": 2, "range_cm-1": [433, 445], "kinetic_energy_percent": {"O": 99}}, {"branches": 2, "range_cm-1": [490, 504], "kinetic_energy_percent": {"O": 93}}, {"branches": 8, "range_cm-1": [517, 592], "kinetic_energy_percent": {"O": 72, "S": 28}}, {"branches": 2, "range_cm-1": [627, 633], "kinetic_energy_percent": {"O": 75, "S": 25}}, {"branches": 2, "range_cm-1": [699, 721], "kinetic_energy_percent": {"O": 70, "S": 30}}, {"branches": 2, "range_cm-1": [735, 807], "kinetic_energy_percent": {"O": 79, "S": 21}}, {"branches": 2, "range_cm-1": [1012, 1026], "kinetic_energy_percent": {"O": 95}}, {"branches": 2, "range_cm-1": [1067, 1079], "kinetic_energy_percent": {"O": 83, "S": 17}}, {"branches": 8, "range_cm-1": [1172, 1319], "kinetic_energy_percent": {"O": 55, "S": 45}}], "zero_point_energy_meV_per_atom": 83.1, "vibrational_free_energy_meV_per_atom": {"50 K": 82, "100 K": 78, "200 K": 64, "298 K": 42, "600 K": -58, "1000 K": -242}, "vibrational_entropy_J_per_K_mol_atoms": {"50 K": 4.3, "100 K": 9.9, "200 K": 18.3, "298 K": 24.5, "600 K": 38.2, "1000 K": 49.8}, "isochoric_heat_capacity_J_per_K_mol_atoms": {"50 K": 6.2, "100 K": 10.0, "200 K": 14.3, "298 K": 17.2, "600 K": 21.7, "1000 K": 23.5}, "isochoric_specific_heat_at_298_K_J_per_g_K": 0.481, "mean_on_site_force_constant_N_per_m": {"Ag": 42, "S": 1183, "O": 363}, "rms_displacement_along_one_axis_at_298_K_Å": null, "rms_displacement_along_one_axis_at_0_K_Å": null, "rms_displacement_by_axis_at_298_K_Å": null}, "structure": {"cell": {"a": 6.783, "b": 6.818, "c": 6.924, "alpha": 87.13, "beta": 63.37, "gamma": 85.08}, "sites": [["Ag", "2i", 0.2022, 0.3806, 0.2889], ["Ag", "2i", 0.205, 0.8697, 0.9328], ["S", "2i", 0.2895, 0.3759, 0.777], ["S", "2i", 0.3012, 0.8766, 0.3793], ["O", "2i", 0.1431, 0.9025, 0.6031], ["O", "2i", 0.1612, 0.4405, 0.663], ["O", "2i", 0.1804, 0.2393, 0.9578], ["O", "2i", 0.2374, 0.7498, 0.2573], ["O", "2i", 0.3836, 0.5313, 0.8376], ["O", "2i", 0.3941, 0.0557, 0.2632], ["O", "2i", 0.4931, 0.2481, 0.5909]], "relaxed_in": "r²SCAN", "starting_structure": "a calculated one from the Materials Project"}, "ground_state": {"method": "r²SCAN", "program": "dft", "energy_above_hull_meV_per_atom": 0, "magnetic_order": "none"}, "notes_on_the_results": {"notes": ["No mode is imaginary at the wavevectors that were calculated. Between them the interpolation dips to 11i cm⁻¹ in a few modes, which is probably its own error. Calculated directly at q = (1/4, 1/8, 1/4), where it gave 7i, the lowest mode is 19 cm⁻¹. The interpolation dips at q = (1/8, −1/8, 0) too, where there is no direct result.", "The zone's boundary is listed only where a wave doubles the cell. The softest mode there has 73% of its kinetic energy on Ag and 21% on O. Ag moves furthest.", "The displacements are unsettled and may be far off, and the sums at 50 to 200 K are less sure than the rest, since they rest on the longest waves, which the interpolation makes too soft.", "The dispersion's lines are in the reciprocal axes of the conventional cell, and run from Γ up to the wave that doubles the primitive cell. A point with * is interpolated, which is least sure for the lowest branches, and can make a real mode imaginary. At ζ = 0 the longitudinal modes have their shift for that direction. Here the interpolation may well make the lowest modes too soft."]}, "run_times": {"this_property": ["r²SCAN single point, 332 runs: from 7 s (22 atoms, 4×4×4 k-mesh) to 4.2 min (176 atoms, 8 k-points) on 16 vCPUs, summing to 3.5 h.", "r²SCAN DFPT permittivity and Born charges with their ground state (22 atoms, 36 k-points, further k-points of its own for the field's response): 34 s on 16 vCPUs (AMD EPYC).", "phonopy, phonon spectrum and thermal properties from given force constants (22 atoms): 12 s on 4 vCPUs (AMD EPYC).", "phonopy, phonon density of states from given force constants (22 atoms): 5 s on 4 vCPUs (AMD EPYC).", "phonopy, phonon dispersion from given force constants (22 atoms): 2 s on 4 vCPUs (AMD EPYC).", "Together these used 55 vCPU-hours."]}}